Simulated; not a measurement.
{"formula": "Ga4As3P", "space_group": "P-43m", "property": "orbital make-up of the electronic states", "method": {"name": "r²SCAN, with Löwdin's projections of the states", "program": "our DFT code", "known_error": "In our tests on 61 crystals, our DFT code and VASP agreed within 0.05 eV on a centre and 1 point on a share nine times in ten, but another choice of orbitals often changes a share by 10 to 60% of itself, and typically moves a centre by 0.1 eV, or by 0.3 for an early metal's d and 0.7 for a metal's p."}, "notes": ["Our DFT code projects the states on free atoms' orbitals, made orthogonal by Löwdin's method, and our own script averages over energy, so counts and shares are approximate.", "A shell's centre is the mean energy of the middle 80% of its filled states, over all its element's atoms, and its marks are the means around their 10% and 90% points. Its count includes its share of the bonds, so a formally empty shell has one too.", "Energies are from the valence-band top, and states are counted down to −17 eV. A shell may have gaps between its marks, so its centre is a mean and needn't be a level. Weight in a distant band can pull a mark far out, and the centre too.", "The shares of the highest filled and the lowest empty state are means over any states that are degenerate with them. Those within 0.3 eV can differ, since a flatter band nearby can outweigh that state.", "The rest of the states lies in shells that aren't named, such as most elements' outer s, or in no orbital, as between the atoms.", "The remaining notes are on the crystal's structure and ground state.", "The gap in r²SCAN is typically 20 to 30% too narrow, by our tests."], "caution": "Some of these results are doubtful; see the notes after them.", "structure": {"cell": {"a": 5.611}, "sites": [["Ga", "4e", 0.2457, 0.2457, 0.2457], ["As", "3c", 0, 0.5, 0.5], ["P", "1a", 0, 0, 0]], "relaxed_in": "r²SCAN", "starting_structure": "an ordered model of a disordered alloy, made by putting other elements into a structure from the Materials Project or the Crystallography Open Database and relaxing it with the learned potential PET-OMat"}, "values": {"filled_shells": {"Ga 4s": {"electrons_per_atom": 1.0, "centre_eV": -7.06, "lower_mark_eV": -11.9, "upper_mark_eV": -3.6}, "Ga 4p": {"electrons_per_atom": 1.8, "centre_eV": null, "lower_mark_eV": null, "upper_mark_eV": -1.3}, "As 4s": {"electrons_per_atom": 1.4, "centre_eV": -10.99, "lower_mark_eV": -12.8, "upper_mark_eV": -6.7}, "As 4p": {"electrons_per_atom": 3.6, "centre_eV": -3.0, "lower_mark_eV": -6.5, "upper_mark_eV": -1.0}, "P 3p": {"electrons_per_atom": 3.7, "centre_eV": -3.34, "lower_mark_eV": -6.6, "upper_mark_eV": -1.3}}, "shares_within_0.3_eV_of_the_valence_band_top_percent": {"As 4p": 65, "P 3p": 18, "Ga 4p": 15, "the rest": 2}, "shares_within_0.3_eV_of_the_conduction_band_bottom_percent": {"Ga 4s": 36, "Ga 4p": 24, "As 4s": 21, "As 4p": 5, "P 3p": 2, "the rest": 12}, "shares_of_the_highest_filled_state_percent": {"As 4p": 68, "P 3p": 18, "Ga 4p": 11, "the rest": 2}, "shares_of_the_lowest_empty_state_percent": {"Ga 4s": 58, "As 4s": 26, "Ga 4p": 1, "the rest": 15}}, "ground_state": {"method": "r²SCAN", "program": "our DFT code", "energy_above_hull_meV_per_atom": 5, "magnetic_order": "none"}, "notes_on_the_results": {"notes": ["Part of Ga 4p lies far down, among the s bands, which pull its lower mark down to −11.3 eV, and can pull its centre too, which comes out at −4.56 eV, so neither is given as a value.", "At the conduction-band bottom the band is so light that few k-points lie near it, so the shares within 0.3 eV of it may be off by 10 points."]}, "run_times": {"this_property": ["Our DFT code, r²SCAN single point with density of states (8 atoms, 5×5×5 k-mesh, 10×10×10 k-mesh for the density of states): 22 s on 4 vCPUs (AMD EPYC)."]}}